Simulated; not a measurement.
{"formula": "In3NpCl6", "space_group": "P2_1/c", "property": "Mössbauer parameters", "of": {"nucleus": "237Np"}, "method": {"name": "r²SCAN", "program": "dft", "known_error": "In our tests its isomer shifts missed 6 measured ones by 6 mm/s on average, of a range of 92."}, "notes": ["The parameters are for atoms at rest. They are calculated with harder PAW data than usual. Velocities are for the γ ray of 59.54 keV. They are calculated without the U, on the structure and in the magnetic order that r²SCAN+U gave. The coupling is eQVzz, for the ground level's tabulated quadrupole moment Q of +3886 mb (Stone, IAEA, INDC(NDS)-0833, 2021).", "The isomer shift is against NpAl₂, from the density at the nucleus by a straight line that is fitted to the measured shifts of 6 sites. So few sites, of which only one is in a metal, make the known error itself unsure. The one of Np(VI) was missed by 16 mm/s when it was left out of the fit. We haven't compared this nucleus's calculated couplings with measured ones.", "Spin–orbit coupling is left out, which can move the gradients at and beside In and Np. In our tests it moved some heavy elements' by next to nothing, and Bi's in Bi₂Se₃ by over half.", "The gradients are those of the magnetic state, whose order, uneven filling of the orbitals or slight distortion can give a site a gradient or an asymmetry that the structure's symmetry forbids.", "The remaining notes are on the crystal's structure and ground state.", "The ground state's moments on neptunium are the spins alone, without the orbital moments that spin–orbit coupling brings. The real moments on neptunium, and their order, may be quite different, or they may vanish.", "With spin–orbit coupling a gap in r²SCAN+U is usually too narrow, so it needn't be nearer the real one than the gap without.", "r²SCAN+U can choose the wrong magnetic order, or give one to a crystal that really has none."], "caution": "The crystal's structure or ground state is in some doubt; see the notes after the results.", "structure": {"cell": {"a": 7.335, "b": 8.452, "c": 12.243, "beta": 120.89}, "sites": [["In", "2a", 0, 0, 0], ["In", "4e", 0.201, 0.0736, 0.7339], ["Np", "2d", 0.5, 0, 0.5], ["Cl", "4e", 0.1401, 0.1538, 0.4645], ["Cl", "4e", 0.256, 0.7308, 0.4161], ["Cl", "4e", 0.422, 0.0745, 0.2602]], "relaxed_in": "r²SCAN+U (U = 1 eV on Np)", "starting_structure": "a calculated one from the Open Quantum Materials Database"}, "values": {"sites": {"Np": {"isomer_shift_mm_per_s": 30, "quadrupole_coupling_mm_per_s": null}}}, "ground_state": {"method": "r²SCAN+U", "program": "dft", "energy_above_hull_meV_per_atom": 45, "magnetic_order": "ferromagnetic", "kind_of_order_is_decided_in_this_method": false}, "notes_on_the_results": {"notes": ["At Np the calculation gives a quadrupole coupling eQVzz of −30.77 mm/s, from Vzz = −15.7 at 48° to its shortest bond (to Cl) and η = 0.42, with Vzz in 10²¹ V/m².", "No quadrupole coupling is given as a value, since the f shell may be partly filled, and this calculation can't be relied on for which of its orbitals are filled.", "No hyperfine field is given, since at Np it usually comes mostly from the 5f electrons' orbital moment, which needs spin–orbit coupling.", "The remaining notes are on the crystal's structure and ground state.", "The magnetic order is undecided, since the lowest states are too close to rank with confidence. The spins lie 7.3 Å or more apart and hardly couple, so they would be paramagnetic at all but the lowest temperatures.", "The gap depends on the order: in r²SCAN+U and on the same k-points, another state, with opposed spins and no net moment, has a gap that is 0.09 eV wider.", "The electrons with a U may settle in several states, and this is the lowest that a search found in this cell."]}, "run_times": {"this_property": ["r²SCAN single point (20 atoms, 18 k-points, spin-polarised): 84 s on 4 vCPUs (Intel Xeon).", "r²SCAN single point (20 atoms, 60 k-points, spin-polarised): 84 s on 16 vCPUs (Intel Xeon).", "r²SCAN single point with electric field gradients (20 atoms, 60 k-points, spin-polarised, 800 eV cutoff): 4.1 min on 16 vCPUs (Intel Xeon).", "Together these used 93 vCPU-minutes."]}}